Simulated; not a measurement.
{"formula": "Pd9AuSn2", "space_group": "P4/mmm", "property": "optical response and colour of a metal", "method": {"name": "r²SCAN", "program": "dft", "known_error": "In our tests on 21 metals, its reflectance near 633 nm missed the measured one by 4 percentage points in the median, but by 19 to 28 in copper, TiN and AuAl₂, and in an earlier test by 38 in VN."}, "notes": ["The spectrum is that of independent particles, without local fields or spin–orbit coupling. The free electrons' damping isn't calculated, but taken as 0.1 eV. The transitions between bands are smeared by 0.1 eV, and their lifetimes, which would smooth peaks and dips, are left out.", "A reflectance is a flat surface's at normal incidence, and the colour is that of its mirror reflection in daylight. They and ε are means over polarisations. The film is free-standing and has that mean ε, and the sunlight is AM1.5G. The sphere is far smaller than the wavelength, and a value for a range is a mean over photon energy.", "The lowest plasmon is taken as the first energy at which ε₁ rises through zero with an ε₂ under 2, or under 5 if that zero is sharp."], "values": {"unscreened_plasma_energy_of_free_electrons_eV": 3.91, "polarisation_of_plasmon_and_onset": "none, as they are those of the mean ε", "lowest_plasmon_eV": null, "interband_onset_eV": null, "reflectance_percent": {"450 nm": 58, "550 nm": 60, "633 nm": 64, "650 nm": 64}, "permittivity_at_633_nm": {"ε1": -8.8, "ε2": 22}, "interband_ε2": {"0.5 eV": 95, "0.75 eV": 49, "1 eV": 38, "1.25 eV": 39, "1.5 eV": 31, "2 eV": 21, "3 eV": 11, "5 eV": 5.9}, "plasmonic_quality_−ε1/ε2_at_633_nm": 0.4, "colour_CIELAB": {"L*": 82, "a*": 2, "b*": 3, "C*": 4}, "sunlight_absorbed_by_an_opaque_piece_percent": 36, "daylight_through_a_10_nm_film_percent": 23, "width_of_hyperbolic_range_eV": 0.0, "absorption_of_a_small_sphere_in_water_um2_per_um3": {"400 to 700 nm": 17, "700 to 1350 nm": 4.2}, "mean_interband_ε2_from_800_to_2500_nm": 46}, "structure": {"cell": {"a": 4.009, "c": 11.847}, "sites": [["Pd", "1a", 0, 0, 0], ["Pd", "2e", 0, 0.5, 0.5], ["Pd", "2g", 0, 0, 0.3341], ["Pd", "4i", 0, 0.5, 0.1675], ["Au", "1c", 0.5, 0.5, 0], ["Sn", "2h", 0.5, 0.5, 0.3297]], "relaxed_in": "r²SCAN", "starting_structure": "a calculated one from the Alexandria database"}, "ground_state": {"method": "r²SCAN", "program": "dft", "energy_above_hull_meV_per_atom": 24, "magnetic_order": "none"}, "notes_on_the_results": {"notes": ["The mean ε₁ first rises through zero at 7.39 eV, but with an ε₂ of 3.4 that is too damped to count as a plasmon. With such a loss a zero counts only if its width is under a fifth of its energy, and this one's width is more than that energy. The mean ε has no plasmon up to 24 eV.", "The mean ε₂ of the transitions between bands is already over 1 at 0.3 eV, the lowest energy that is looked at, so no onset is given.", "At 633 nm, depending on the polarisation, it reflects 63% across c and 66% along c, a contrast of 3 points.", "The absorption of a small sphere of it in water has no strong, clear peak between 0.5 and 5 eV, but rises to 78 μm² per μm³ by 5 eV. The sphere's plasmon needs ε₁ near −3.5 and a small ε₂.", "From 6.96 eV to 7.43 eV, ε₁ is negative for one polarisation and positive for another. But to count as hyperbolic it has to be larger in size than ε₂ in both, and no such range is 0.05 eV wide. Within that stretch it comes nearest at 7.08 eV, where ε is 0.08 + 3.7i across c and −0.38 + 3.4i along c."]}, "run_times": {"this_property": ["r²SCAN single point with independent-particle optics (12 atoms, 324 k-points, 162-point k-mesh for the optics, 209 bands, k·p interpolation between the k-points): 3.8 min on 4 vCPUs (Intel Xeon)."]}}